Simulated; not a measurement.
{"formula": "RbCoTaS3", "space_group": "P2_1/m", "property": "magnetic ground state among collinear orders", "method": {"name": "r²SCAN", "program": "dft", "known_error": "On metals of V to Ni other than oxides and halides in our tests, it told rightly whether a magnet has a net moment or is an antiferromagnet in 82 of 96, made strong magnets' net moments 14% too large on average, and gave moments to 13 of 22 that have no magnetic order. Its competing phases and elements may have used any of our builds. Put on one zero, their energies agreed within 0.13 meV per atom in nine of ten, but about one magnetic run in fifty ended in another state."}, "notes": ["The moments are spins alone, and a site's is that within a sphere whose radius is about 0.4 of its atom's shortest bond.", "A label such as S3 counts that element's sites, in the structure's order.", "The values with spin–orbit coupling rest on a further run, with no atom moved and the spins started along c. All the others leave it out.", "Moments that are too large can reverse the polarisation's sign, as they do in iron.", "In our tests r²SCAN made most magnetic metals' net moments too large, a few by over half. A weak moment can be several times too large, and even a large one may not be real.", "Without a U, r²SCAN can turn an insulating sulfide or selenide with moments into a metal, as r²SCAN did GaV₄S₈ in our tests, though most such metals had no gap in HSE06 either.", "r²SCAN puts the magnetic metals Cr, Fe and Co too low in energy beside many of their compounds, so this crystal's energy above the hull may be too high."], "caution": "Some of these results are doubtful; see the notes after them.", "values": {"magnetic_order": "ferromagnetic", "kind_of_order_is_decided_in_this_method": false, "net_moment_μB_per_formula_unit": 1.2, "magnetisation_T": 0.11, "site_moments_μB": {"Co": 1.48, "Ta": -0.2, "S3": 0.07}, "spin_polarisation_at_fermi_level_percent": -26, "with_spin_orbit": {"sizes_of_spin_moments_μB": {"Co": 1.48, "Ta": 0.2}, "net_spin_moment_μB_per_formula_unit": 1.18}, "without_it_on_the_same_k_points": {"sizes_of_spin_moments_μB": {"Co": 1.48, "Ta": 0.22}, "net_spin_moment_μB_per_formula_unit": 1.15}, "list_of_orders": [{"order": "spins opposed in none of the Co–Co pairs at 2.58 Å, none at 7.88 Å and all at 8.35 Å", "energy_meV_per_magnetic_atom": 0.0}, {"order": "parallel spins", "energy_meV_per_magnetic_atom": 0}, {"order": "spins opposed in none of the Co–Co pairs at 2.58 Å, all at 7.88 Å and all at 8.35 Å", "energy_meV_per_magnetic_atom": 1.5}, {"order": "spins opposed in none of the Co–Co pairs at 2.58 Å, all at 7.88 Å and none at 8.35 Å", "energy_meV_per_magnetic_atom": 1.8}, {"order": "spins opposed in all of the Co–Co pairs at 2.58 Å, all at 7.88 Å and all at 8.35 Å", "energy_meV_per_magnetic_atom": 163}]}, "structure": {"cell": {"a": 8.673, "b": 3.531, "c": 9.382, "beta": 116.52}, "sites": [["Rb", "2e", 0.2406, 0.25, 0.2577], ["Co", "2e", 0.0851, 0.25, 0.6061], ["Ta", "2e", 0.6993, 0.25, 0.1721], ["S", "2e", 0.1185, 0.25, 0.8576], ["S", "2e", 0.5262, 0.25, 0.8643], ["S", "2e", 0.7861, 0.25, 0.4524]], "relaxed_in": "r²SCAN", "starting_structure": "a guess, made by putting other elements into a known structure and scaling its cell"}, "ground_state": {"method": "r²SCAN", "program": "dft", "energy_above_hull_meV_per_atom": 32}, "notes_on_the_results": {"notes": ["By their coarse meshes of k-points, the list's energies can be several meV off.", "The polarisation is averaged over about 0.1 eV, and is negative since it favours the minority spin.", "The magnetic order is undecided, since the lowest states are too close to rank with confidence. One of them has opposed spins and no net moment, and the values are for another.", "No state is clearly lower than this one, of those found from 16 collinear starts. The list's distances and energies, per Co, are from rougher runs with fewer k-points, on the structure relaxed from parallel spins. With the full k-points, and relaxed only where that promised a gain, the best other state lies 0.1 meV per Co lower. That is so slight that parallel spins are shown by convention. The list leaves out further states, from +35 up."]}}